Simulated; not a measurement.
{"formula": "Sc2Ni4AlSi3", "space_group": "P-4m2", "property": "Bader charges", "method": {"name": "r²SCAN, with Bader's analysis of the density", "program": "our DFT code", "known_error": "In our tests on over 100 crystals, our DFT code's and VASP's mean charges of an element differed by 0.01 e in the median, and by about 0.3 e at most, in perchlorates, where our DFT code's match a calculation with all the electrons."}, "notes": ["Sites are numbered by element in the order of the structure's list, and are given only where an element's atoms differ by 0.05 e or more.", "A Bader charge is not an oxidation state: in a salt it's usually smaller, and in an alloy it also counts how the atoms share the space.", "Our own script averages the atoms' charges, and gives any maximum of the density on a bond between two like atoms of a non-metal or metalloid to those atoms.", "Electrons between the atoms, as in an electride, count as an atom's unless the density has a maximum there."], "values": {"mean_charges_e": {"Sc": 1.64, "Ni": -1.18, "Al": 1.87, "Si": -0.14}, "charges_of_unlike_sites_e": {"Ni1": -0.62, "Ni2": -0.63, "Ni3": -1.74, "Si1": -0.4, "Si2": -0.01}, "mean_basin_volumes_Å3": {"Sc": 10.9, "Ni": 16.2, "Al": 6.3, "Si": 15.3}}, "structure": {"cell": {"a": 3.798, "c": 9.639}, "sites": [["Sc", "2g", 0, 0.5, 0.2464], ["Ni", "1a", 0, 0, 0], ["Ni", "1b", 0.5, 0.5, 0], ["Ni", "2g", 0, 0.5, 0.6404], ["Al", "1c", 0.5, 0.5, 0.5], ["Si", "1d", 0, 0, 0.5], ["Si", "2g", 0, 0.5, 0.8689]], "relaxed_in": "r²SCAN", "starting_structure": "a calculated one from the Alexandria database"}, "ground_state": {"method": "r²SCAN", "program": "our DFT code", "energy_above_hull_meV_per_atom": 34, "magnetic_order": "none"}, "run_times": {"this_property": ["Our DFT code, r²SCAN single point with Bader charges (10 atoms, 648 k-points): 49 s on 4 vCPUs (AMD EPYC)."]}}